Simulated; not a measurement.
{"formula": "MnCoAl2", "space_group": "P4/mmm", "property": "relaxed structure and formation energy", "method": {"name": "r²SCAN", "program": "dft", "known_error": "On magnetic metals in our tests, it missed measured formation enthalpies by 0.08 eV per atom and volumes by 2% on average."}, "notes": ["A learned potential took the relaxation's first steps, and DFT finished it. No distortion of lower symmetry was looked for, except any that an order of spins or orbitals brings, so the crystal may be unstable against one.", "The hull is built from a list of measured and predicted phases of these elements, in the same method. Most of those were relaxed by a learned potential and then loosely by DFT, which in a few left the potential's cell as it was.", "In our tests the cohesive energies of 22 transition metals missed by 0.4 eV per atom on average, and a compound carries its elements' errors in proportion.", "The states at the Fermi level are averaged over about 0.1 eV.", "The formation energy is relative to antiferromagnetic δ-Mn (lower in r²SCAN than its usual form), ferromagnetic fcc Co (lower in r²SCAN than its usual form) and fcc Al.", "r²SCAN puts the magnetic metals Cr, Fe and Co too low in energy beside many of their compounds, so one that has been made can seem unstable, most of all where that element is among its competing phases. In our tests, the formation energies of CoSb, Co₂P, Zr₂Co, HfCo₂, FeGe, FeSi and Cr₃Si lay about 0.1 to 0.2 eV per atom above measured ones, but those of Pt's alloys with Cr or Fe (CrPt₃, FePt, FePt₃ and Fe₃Pt) lay about as far below.", "r²SCAN can give a metal moments that are too large, or that the real one lacks, and can choose the wrong order."], "caution": "Some of these results are doubtful; see the notes after them.", "structure": {"cell": {"a": 2.801, "c": 6.32}, "sites": [["Mn", "1a", 0, 0, 0], ["Co", "1b", 0, 0, 0.5], ["Al", "2h", 0.5, 0.5, 0.2737]], "relaxed_in": "r²SCAN", "before_relaxation": {"source": "a calculated one from the Materials Project", "space_group": "P4/mmm", "cell": {"a": 2.854, "c": 6.046}, "sites": [["Mn", "1a", 0, 0, 0], ["Co", "1b", 0, 0, 0.5], ["Al", "2h", 0.5, 0.5, 0.2659]]}}, "values": {"formation_energy_eV_per_atom": -0.411, "energy_above_hull_meV_per_atom": 20, "cohesive_energy_eV_per_atom": 4.2, "band_gap_eV": 0.0, "states_at_fermi_level_per_eV_per_atom": 0.33, "unenhanced_sommerfeld_coefficient_mJ_per_K2_per_mol_of_atoms": 0.78, "density_g_per_cm3": 5.62, "volume_Å3_per_atom": 12.39, "magnetic_order": "ferrimagnetic", "kind_of_order_is_decided_in_this_method": true, "net_moment_μB_per_formula_unit": 2.54, "dimensions_of_bonding": 3, "is_polar": false, "nearest_neighbours_Å": {"Co–Al": 2.44, "Mn–Al": 2.63}, "neighbours": {"Mn": "8 Al at 2.63 Å and 4 Mn at 2.80 Å", "Co": "8 Al at 2.44 Å and 4 Co at 2.80 Å", "Al": "4 Co at 2.44 Å, 4 Mn at 2.63 Å and 5 Al (4 at 2.80 and 1 at 2.86 Å)"}, "shortest_distances_of_other_pairs_Å": {"Mn–Co": 3.16}, "lowest_mixture_of_other_formulas": [{"formula": "CoAl", "space_group": "Pm-3m", "share_of_atoms": 0.5, "formation_energy_eV_per_atom": -0.537, "structure_is_from": "the Materials Project"}, {"formula": "MnAl", "space_group": "P4/mmm", "share_of_atoms": 0.5, "formation_energy_eV_per_atom": -0.324, "structure_is_from": "the Materials Project"}], "energy_above_that_mixture_meV_per_atom": 20}, "notes_on_the_results": {"notes": ["Learned potentials relaxed some other structures of this formula and put them higher, and DFT didn't calculate them, so one may still be lower."]}, "run_times": {"relaxation_and_ground_state": ["The learned potential PET-OMat, first guess at the structure, which DFT may not use (4 atoms): 10 s on 4 vCPUs (AMD EPYC).", "r²SCAN single point, 15 runs: from 4 s (4 atoms, 968 k-points, light settings) to 2.5 min (16 atoms, 450 k-points, spin-polarised) on 4 vCPUs, summing to 6.2 min.", "r²SCAN relaxation, 5 runs (spin-polarised): from 40 s (8 atoms, 507 k-points, 6 steps) to 2.1 min (4 atoms, 4,046 k-points, 5 steps) on 4 vCPUs, summing to 7.0 min.", "r²SCAN single point with band energies (4 atoms, 4,046 k-points, bands at 378 k-points, spin-polarised): 47 s on 4 vCPUs (Intel Xeon 6975P-C).", "Together these used 57 vCPU-minutes."]}}